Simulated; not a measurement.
{"material": "amorphous SiO₂/largely crystalline HfO₂ with an oxide layer of 75% Sc and 25% Ge", "family": "dipole layers between amorphous silica and largely crystalline hafnia", "design": {"dopant": "Ge", "codopant": "Sc", "share": 75}, "added_cations_1e14_per_cm2": {"Ge": 1.81, "Sc": 5.44}, "method": "Learned potentials made this structure. NEP89 quenched the two films, and PET-MAD relaxed them, and then, with every mass set to 25 u, melted the middle of the stack at 5000 K, held it at 3200 K for 4.5 ps, cooled it to 1400 K in 9 ps and then to 100 K, and relaxed it. r²SCAN at 500 eV (PAW, Γ point, dipole correction) then relaxed it for up to 12 steps, towards 0.12 eV/Å. Atoms tagged 0 stayed where the potentials put them, and those tagged 2 moved as one body. The undoped stacks' and crystalline oxides' values were calculated beforehand in the DFT code, with the same PAW files. A threshold shift is the vacuum step of a blank, which is the same stack with a layer of HfO₂, less this stack's.", "check_against_measurements": "This method missed its check: for six elements, differences between mean shifts were 0.32 V off, where 0.25 was allowed and predicting no change gives 0.44. That supports a large change's direction, and not its size. The other quantities are unchecked. No measured shift was compared for Ge. Measured with Sc alone, in other stacks: −0.05 V for a whole film of its oxide, with fixed charge taken out (Adachi et al., ECS Transactions 11(4), 157, 2007).", "limits": "There is no silicon channel, gate metal or fixed charge, and the layer was put at the interface by hand. The potentials have no explicit long-range electrostatics. PET-MAD's energies favour large dipoles more than r²SCAN's do, so it probably exaggerates differences between layers. The slab's free faces can set its gap. The melt's height is fixed by an assumed volume for each oxide, which the added thickness mostly repeats.", "note": "This is one small glass. Its step scatters from glass to glass by 0.6 to 1.2 V, depending on the layer, so only the mean of many is a prediction. A state's shares are as the DFT code divides it among the atoms, and another division would give other shares.", "zero_of_the_shifts": "The blank only adds HfO₂ to HfO₂, which should shift nothing, yet its vacuum step lies 0.26 ± 0.05 V from that of the stack with no layer, for an unknown cause. So the zero of these shifts is unsure by about that much, and those from the blank were mostly more negative than the measured ones. This layer's mean shift is negative from the blank and positive from the stack with no layer, so the calculation doesn't show which way it moves a threshold.", "threshold_shift_of_all_cells_V": {"mean": -0.05, "standard_error": 0.074, "cells": 128, "mean_from_the_stack_with_no_layer": 0.215}, "r2SCAN": {"vacuum_step_hafnia_less_silica_eV": -1.304, "slab_gap_eV": 4.519, "highest_filled_state_shares": {"O": 0.95, "Si": 0.0, "Hf": 0.04, "Ge": 0.0, "Sc": 0.0}, "lowest_empty_state_shares": {"O": 0.41, "Si": 0.0, "Hf": 0.53, "Ge": 0.0, "Sc": 0.06}, "threshold_shift_V": 0.306, "largest_force_left_eV_per_angstrom": 0.085, "dopants": {"Ge": {"effective_coordination_number": 3.97, "oxygen_bond_angstrom": 1.758, "share_of_its_oxygens_on_Si": 0.14, "share_of_its_oxygens_on_Hf": 0.29}, "Sc": {"effective_coordination_number": 4.51, "oxygen_bond_angstrom": 2.03, "share_of_its_oxygens_on_Si": 0.28, "share_of_its_oxygens_on_Hf": 0.6}}, "Si_O_Si_bridges": 44, "oxygens_on_one_Si": 8, "O_O_bonds": 0}, "structure_from_the_learned_potentials": {"cell_angstrom": [10.5, 10.5, 29.0], "elements": "O O Si Si Si Si O Si O O O Si O O O O O O O O Si Si Si Si O O O O O O O Si O O O O O O Si O Si O O O Si Si Si Si O O Si Si Si O O O Si O O O O O O Si Si Si O O O O O O Hf O O O Hf O Hf O O Hf Hf O Hf O O O O Hf O Hf Hf O O O O O O O O O O O O O O O O Hf O O Hf Hf O Hf O O O O Hf Hf Hf O Hf Hf Hf Hf O O O O O O Hf O O O O Hf Hf O O Hf O O Ge O Sc O Sc O Ge O O Sc O Sc O O O O Sc O Sc", "tags": "010000111110011101010010010000100010011011011011111011111011000100110000112111222221222122211122112221212111111212222112121212211211222112112121111111111111111111111", "positions_angstrom": [[1.488, 1.186, 7.055], [3.67, 1.401, 10.057], [5.208, 3.607, 6.399], [2.001, 6.512, 8.62], [0.108, 1.765, 7.75], [2.524, 10.424, 6.829], [0.487, 3.881, 11.159], [8.239, 1.159, 11.968], [3.98, 3.032, 11.959], [4.062, 0.576, 12.64], [7.19, 2.373, 12.198], [10.142, 4.735, 8.05], [2.964, 9.984, 8.348], [9.687, 8.933, 10.618], [4.813, 9.588, 10.322], [8.236, 0.172, 13.239], [0.076, 7.246, 5.256], [8.674, 8.048, 12.845], [6.92, 10.474, 6.268], [3.295, 8.377, 13.243], [5.449, 0.636, 6.602], [6.545, 5.991, 6.541], [4.356, 4.546, 11.708], [3.738, 6.014, 6.264], [5.057, 3.62, 8.016], [6.704, 3.905, 10.061], [7.717, 6.801, 5.785], [5.443, 2.107, 5.922], [2.614, 6.814, 5.432], [1.752, 9.341, 5.898], [2.179, 7.222, 10.009], [5.653, 4.68, 9.079], [9.348, 0.839, 7.24], [1.266, 7.563, 7.624], [7.152, 8.319, 10.567], [9.539, 5.99, 7.229], [3.376, 6.123, 7.849], [0.788, 8.439, 12.805], [9.784, 4.953, 10.952], [9.103, 8.836, 6.371], [1.894, 8.713, 14.039], [0.294, 1.81, 9.377], [10.342, 3.314, 7.269], [9.704, 1.743, 11.785], [7.114, 3.875, 11.612], [9.23, 7.217, 6.185], [3.366, 1.58, 11.648], [7.695, 9.169, 13.495], [4.982, 7.232, 11.442], [9.255, 4.677, 9.425], [0.468, 2.264, 10.947], [4.172, 0.146, 9.227], [5.727, 8.606, 11.26], [8.486, 4.648, 11.895], [10.245, 6.455, 11.35], [0.529, 4.908, 14.088], [9.998, 7.958, 11.911], [7.96, 9.428, 8.465], [1.746, 1.643, 11.688], [7.833, 0.352, 10.628], [6.523, 4.466, 5.973], [3.907, 4.44, 5.836], [3.986, 0.092, 6.082], [8.224, 9.392, 10.037], [1.427, 7.761, 6.007], [8.323, 10.082, 7.038], [4.469, 5.012, 10.158], [3.19, 5.343, 12.472], [5.176, 6.732, 6.074], [1.083, 5.178, 8.66], [6.45, 5.825, 8.192], [5.37, 0.556, 8.221], [7.117, 1.598, 19.588], [5.58, 8.242, 19.143], [7.269, 4.315, 21.922], [4.146, 5.699, 14.945], [7.233, 7.058, 19.538], [9.31, 2.946, 19.565], [7.27, 8.096, 23.301], [0.274, 6.849, 21.719], [3.769, 4.321, 21.931], [5.52, 5.431, 22.205], [3.767, 8.099, 23.307], [7.102, 6.213, 15.245], [5.52, 0.187, 22.214], [0.269, 4.32, 21.931], [9.019, 1.55, 23.694], [5.427, 2.982, 19.891], [2.018, 1.555, 23.701], [3.769, 2.851, 23.325], [5.519, 1.552, 23.691], [0.248, 7.045, 19.619], [4.27, 2.161, 16.262], [0.241, 5.467, 18.369], [2.019, 9.247, 23.738], [2.019, 3.999, 23.744], [7.822, 8.092, 17.554], [8.925, 0.432, 20.074], [9.016, 3.995, 23.743], [0.272, 9.574, 21.921], [3.762, 1.602, 21.738], [7.147, 0.111, 18.103], [2.018, 6.804, 23.684], [1.993, 8.204, 19.916], [7.268, 1.597, 21.736], [2.08, 0.431, 20.075], [8.913, 5.718, 20.064], [5.498, 5.752, 20.044], [7.197, 5.632, 18.084], [5.278, 9.643, 17.481], [0.208, 8.42, 18.101], [3.757, 6.85, 21.721], [9.035, 9.631, 18.441], [0.271, 8.097, 23.306], [5.521, 9.243, 23.733], [2.019, 0.193, 22.219], [7.269, 9.57, 21.915], [3.402, 8.463, 17.854], [6.162, 9.148, 12.825], [3.768, 9.574, 21.921], [3.766, 7.187, 19.598], [0.269, 2.85, 23.326], [3.744, 1.79, 19.615], [9.02, 6.8, 23.673], [0.3, 1.69, 19.673], [9.019, 5.431, 22.205], [2.019, 5.437, 22.21], [5.584, 4.334, 18.389], [1.851, 2.911, 19.437], [5.522, 3.997, 23.744], [3.092, 2.797, 14.912], [3.826, 0.612, 17.889], [5.517, 6.803, 23.672], [0.271, 1.602, 21.738], [7.269, 2.848, 23.322], [3.803, 3.224, 17.982], [0.154, 0.443, 18.113], [9.018, 9.24, 23.731], [2.185, 5.715, 20.038], [8.883, 4.434, 18.337], [9.021, 0.187, 22.214], [1.81, 7.583, 15.2], [7.268, 6.844, 21.717], [3.436, 7.058, 16.226], [5.425, 0.495, 20.082], [9.513, 4.198, 16.458], [0.074, 5.362, 15.699], [1.815, 5.228, 16.323], [2.122, 4.614, 18.346], [9.764, 6.937, 15.791], [5.893, 4.896, 14.709], [5.633, 3.637, 16.207], [8.096, 7.417, 15.942], [2.313, 10.097, 14.723], [7.223, 3.09, 18.219], [4.333, 9.937, 14.19], [3.894, 5.888, 17.953], [2.442, 4.552, 14.334], [5.878, 4.617, 12.473], [8.917, 8.248, 19.891], [5.233, 0.488, 15.74], [4.891, 8.43, 15.864], [3.079, 7.193, 11.686], [7.736, 8.928, 15.081], [1.831, 9.612, 18.471]]}, "structure_after_r2SCAN": {"cell_angstrom": [10.5, 10.5, 29.0], "elements": "O O Si Si Si Si O Si O O O Si O O O O O O O O Si Si Si Si O O O O O O O Si O O O O O O Si O Si O O O Si Si Si Si O O Si Si Si O O O Si O O O O O O Si Si Si O O O O O O Hf O O O Hf O Hf O O Hf Hf O Hf O O O O Hf O Hf Hf O O O O O O O O O O O O O O O O Hf O O Hf Hf O Hf O O O O Hf Hf Hf O Hf Hf Hf Hf O O O O O O Hf O O O O Hf Hf O O Hf O O Ge O Sc O Sc O Ge O O Sc O Sc O O O O Sc O Sc", "tags": "010000111110011101010010010000100010011011011011111011111011000100110000112111222221222122211122112221212111111212222112121212211211222112112121111111111111111111111", "positions_angstrom": [[1.488, 1.186, 7.055], [3.632, 1.406, 10.03], [5.208, 3.607, 6.399], [2.001, 6.512, 8.62], [0.108, 1.765, 7.75], [2.524, 10.424, 6.829], [0.342, 3.878, 11.226], [8.079, 1.162, 11.963], [3.824, 3.06, 11.896], [3.898, 0.58, 12.614], [7.05, 2.386, 12.23], [10.142, 4.735, 8.05], [2.964, 9.984, 8.348], [9.501, 8.944, 10.633], [4.717, 9.57, 10.319], [8.11, 0.192, 13.251], [0.076, 7.246, 5.256], [8.488, 8.073, 12.888], [6.92, 10.474, 6.268], [3.001, 8.331, 13.464], [5.449, 0.636, 6.602], [6.545, 5.991, 6.541], [4.177, 4.578, 11.638], [3.738, 6.014, 6.264], [5.057, 3.62, 8.016], [6.642, 3.887, 10.09], [7.717, 6.801, 5.785], [5.443, 2.107, 5.922], [2.614, 6.814, 5.432], [1.752, 9.341, 5.898], [2.148, 7.216, 10.017], [5.653, 4.68, 9.079], [9.348, 0.839, 7.24], [1.266, 7.563, 7.624], [6.986, 8.259, 10.521], [9.539, 5.99, 7.229], [3.376, 6.123, 7.849], [0.604, 8.504, 12.702], [9.64, 4.954, 10.97], [9.103, 8.836, 6.371], [1.535, 8.852, 14.037], [0.235, 1.829, 9.37], [10.342, 3.314, 7.269], [9.546, 1.716, 11.712], [6.952, 3.893, 11.667], [9.23, 7.217, 6.185], [3.244, 1.594, 11.6], [7.497, 9.216, 13.49], [4.77, 7.267, 11.557], [9.222, 4.677, 9.411], [0.338, 2.265, 10.94], [4.172, 0.146, 9.227], [5.588, 8.583, 11.265], [8.325, 4.679, 11.892], [10.08, 6.473, 11.344], [-0.115, 5.038, 13.985], [9.782, 7.965, 11.908], [7.96, 9.428, 8.465], [1.624, 1.622, 11.638], [7.609, 0.318, 10.661], [6.523, 4.466, 5.973], [3.907, 4.44, 5.836], [3.986, 0.092, 6.082], [8.048, 9.379, 10.042], [1.427, 7.761, 6.007], [8.323, 10.082, 7.038], [4.43, 5.046, 10.112], [2.986, 5.357, 12.401], [5.176, 6.732, 6.074], [1.083, 5.178, 8.66], [6.45, 5.825, 8.192], [5.37, 0.556, 8.221], [6.259, 1.696, 19.532], [4.755, 8.335, 19.152], [6.384, 4.415, 21.85], [3.447, 5.797, 14.956], [6.399, 7.137, 19.475], [8.487, 3.066, 19.456], [6.385, 8.196, 23.228], [-0.61, 6.949, 21.647], [2.885, 4.42, 21.859], [4.635, 5.531, 22.133], [2.883, 8.199, 23.234], [6.376, 6.344, 15.16], [4.635, 0.287, 22.141], [-0.615, 4.42, 21.859], [8.134, 1.65, 23.621], [4.548, 3.065, 19.826], [1.134, 1.655, 23.628], [2.884, 2.951, 23.252], [4.635, 1.652, 23.619], [-0.606, 7.128, 19.55], [3.467, 2.263, 16.187], [-0.604, 5.564, 18.281], [1.135, 9.347, 23.665], [1.135, 4.099, 23.672], [7.036, 8.146, 17.523], [8.075, 0.547, 20.014], [8.131, 4.095, 23.67], [-0.612, 9.674, 21.849], [2.877, 1.702, 21.666], [6.33, 0.201, 18.08], [1.133, 6.904, 23.612], [1.132, 8.3, 19.863], [6.383, 1.697, 21.664], [1.21, 0.533, 20.006], [8.054, 5.8, 19.972], [4.644, 5.836, 19.984], [6.344, 5.714, 17.997], [4.462, 9.811, 17.583], [-0.641, 8.504, 18.051], [2.873, 6.95, 21.648], [8.201, 9.718, 18.395], [-0.613, 8.197, 23.233], [4.637, 9.343, 23.66], [1.135, 0.293, 22.146], [6.385, 9.67, 21.842], [2.599, 8.587, 17.844], [6.008, 9.199, 12.769], [2.883, 9.674, 21.849], [2.915, 7.289, 19.555], [-0.615, 2.95, 23.253], [2.85, 1.906, 19.531], [8.136, 6.9, 23.601], [-0.561, 1.783, 19.602], [8.135, 5.531, 22.133], [1.134, 5.537, 22.137], [4.734, 4.425, 18.338], [0.986, 3.009, 19.332], [4.638, 4.097, 23.671], [2.419, 2.923, 14.742], [2.932, 0.749, 17.807], [4.633, 6.903, 23.599], [-0.614, 1.702, 21.666], [6.385, 2.948, 23.249], [2.956, 3.338, 17.885], [-0.698, 0.533, 18.046], [8.134, 9.34, 23.658], [1.321, 5.816, 19.96], [8.047, 4.528, 18.221], [8.136, 0.287, 22.142], [1.188, 7.837, 15.249], [6.383, 6.943, 21.645], [2.807, 7.204, 16.21], [4.54, 0.568, 19.964], [8.756, 4.22, 16.358], [-0.654, 5.378, 15.609], [1.058, 5.282, 16.238], [1.282, 4.723, 18.254], [9.055, 6.946, 15.787], [5.198, 4.979, 14.676], [4.84, 3.734, 16.163], [7.406, 7.476, 15.935], [1.967, 10.287, 14.586], [6.376, 3.178, 18.178], [4.022, 9.992, 14.227], [3.08, 5.998, 17.907], [1.813, 4.685, 14.213], [5.673, 4.632, 12.47], [8.065, 8.353, 19.859], [4.568, 0.638, 15.818], [4.303, 8.546, 15.984], [2.858, 7.274, 11.776], [7.32, 9.017, 15.065], [0.974, 9.692, 18.408]]}, "run_times": ["melt and quench of 2 cells with the learned potential PET-MAD, 64 runs (165 atoms): 1,991 to 5,880 s each on 4 vCPUs (AMD EPYC, Intel Xeon).", "r²SCAN relaxation, 128 runs (165 atoms): 129 to 1,307 s each on 16 vCPUs (AMD EPYC, Intel Xeon).", "HSE06 single point, 4 runs (165 atoms): 437 to 1,139 s each on 16 vCPUs (AMD EPYC, Intel Xeon)."]}